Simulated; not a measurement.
{"material": "amorphous SiO₂/largely crystalline HfO₂ with an oxide layer of Ho, at 10.9×10¹⁴ cations/cm²", "family": "thinner and thicker dipole layers between amorphous silica and largely crystalline hafnia", "design": {"dopant": "Ho", "codopant": null, "share": 50, "cations": 12}, "added_cations_1e14_per_cm2": {"Ho": 10.88}, "method": "Learned potentials made this structure. NEP89 quenched the two films, and PET-MAD relaxed them, and then, with every mass set to 25 u, melted the middle of the stack at 5000 K, held it at 3200 K for 4.5 ps, cooled it to 1400 K in 9 ps and then to 100 K, and relaxed it. r²SCAN in our DFT code at 500 eV (PAW, Γ point, dipole correction) then relaxed it for up to 12 steps, towards 0.12 eV/Å. Atoms tagged 0 stayed where the potentials put them, and those tagged 2 moved as one body. The undoped stacks' and crystalline oxides' values were calculated beforehand in our DFT code, with the same PAW files. A threshold shift is the vacuum step of a blank, which is the same stack with a layer of HfO₂, less this stack's. The learned potential is poor for open 4f shells, so it melted Y in place of Ho, and only the DFT relaxation tells the two apart. There Ho is trivalent, with its 4f electrons held in the core, so their levels are left out of the gap. The blank's layer has as many cations as this one. What HSE06 adds to the blank is taken from a blank with eight. No cell was tested for whether bonds still join the silica to the hafnia.", "check_against_measurements": "At this dose the method failed its check. With La, Al and Y, mean shifts from the blank were 0.37 V off, where predicting no shift gives 0.29, though the three came out in the measured order. From the stack with no layer, which wasn't the check's zero, they were 0.20 V off. The measured values were interpolated or scaled from other doses, and the other elements and quantities are unchecked at this one. No measured shift was compared for Ho.", "limits": "There is no silicon channel, gate metal or fixed charge, and the layer was put at the interface by hand. The potentials have no explicit long-range electrostatics. PET-MAD's energies favour large dipoles more than r²SCAN's do, so it probably exaggerates differences between layers. The slab's free faces can set its gap. The melt's height is fixed by an assumed volume for each oxide, which the added thickness mostly repeats.", "note": "This is one small glass. Its step scatters from glass to glass by 0.6 to 1.2 V, depending on the layer, so only the mean of many is a prediction. A state's shares are as our DFT code divides it among the atoms, and another division would give other shares.", "caution": "Some of these results are doubtful; see the notes after them.", "zero_of_the_shifts": "The blank only adds HfO₂ to HfO₂, which should shift nothing, yet its vacuum step lies 0.41 ± 0.05 V from that of the stack with no layer, for an unknown cause. So the zero of these shifts is unsure by about that much, and those from the blank were mostly more negative than the measured ones.", "threshold_shift_of_all_cells_V": {"mean": -0.715, "standard_error": 0.075, "cells": 128, "mean_from_the_stack_with_no_layer": -0.305}, "r2SCAN": {"vacuum_step_hafnia_less_silica_eV": -1.013, "slab_gap_eV": 3.705, "highest_filled_state_shares": {"O": 0.95, "Si": 0.0, "Hf": 0.05, "Ho": 0.0}, "lowest_empty_state_shares": {"O": 0.57, "Si": 0.08, "Hf": 0.17, "Ho": 0.18}, "threshold_shift_V": -0.674, "largest_force_left_eV_per_angstrom": 0.245, "dopants": {"Ho": {"effective_coordination_number": 5.17, "oxygen_bond_angstrom": 2.247, "share_of_its_oxygens_on_Si": 0.3, "share_of_its_oxygens_on_Hf": 0.64}}, "Si_O_Si_bridges": 41, "oxygens_on_one_Si": 13, "O_O_bonds": 0}, "structure_from_the_learned_potentials": {"cell_angstrom": [10.5, 10.5, 31.0], "elements": "O O O O O Si O Si O O O O Si O Si O Si O Si O O O O Si O Si Si Si O Si O O O Si O Si Si O Si Si O O Si O O Si O Si O O O O O O O Si Si O O O O Si O O O O O O Si O O Si O Hf O O O O Hf Hf O O Hf O O Hf O O Hf O Hf O O O O O Hf O Hf O O O O O O O Hf O O O Hf Hf Hf O O Hf O Hf Hf O O O Hf Hf Hf O O O O O O Hf Hf Hf O O Hf O O O O O O Hf Ho O Ho O Ho O Ho O O O Ho O O O O O Ho O Ho Ho O O Ho O O O Ho Ho O Ho", "tags": "000101110101011001100000000101101110000000101101110011000101111110111101122221211211221121212222121122221221211221121212221111222112111211111212111111111111111111111111111111", "positions_angstrom": [[1.98, 3.914, 8.146], [7.871, 2.614, 8.264], [5.545, 5.747, 6.768], [5.43, 8.313, 10.717], [4.013, 0.08, 6.187], [0.388, 1.279, 12.595], [3.159, 3.823, 10.734], [0.581, 4.973, 14.14], [9.98, 6.447, 5.386], [1.422, 2.504, 12.573], [4.756, 4.007, 8.535], [3.99, 2.134, 12.504], [0.583, 4.335, 8.875], [7.31, 9.794, 9.765], [2.736, 8.689, 12.339], [0.914, 9.46, 9.125], [7.845, 2.907, 6.649], [2.054, 5.612, 14.29], [2.127, 10.458, 9.77], [8.814, 4.104, 6.127], [8.344, 1.584, 5.813], [6.611, 7.559, 8.445], [1.002, 4.284, 5.732], [5.262, 9.753, 6.804], [1.362, 9.98, 6.611], [8.335, 0.04, 6.335], [10.143, 5.045, 6.226], [2.732, 2.494, 11.545], [5.351, 8.254, 6.18], [6.489, 3.476, 14.804], [2.207, 1.385, 10.547], [2.798, 0.661, 8.439], [7.391, 4.842, 14.822], [7.456, 0.361, 10.986], [10.189, 1.077, 13.99], [9.176, 7.733, 6.024], [5.084, 4.227, 6.966], [10.095, 8.07, 7.321], [2.203, 3.553, 6.558], [0.196, 9.522, 7.676], [6.27, 3.27, 6.398], [4.989, 9.603, 8.391], [5.557, 2.29, 12.1], [9.394, 0.018, 7.591], [8.418, 1.603, 10.57], [4.618, 4.284, 10.125], [2.123, 1.965, 6.253], [4.975, 7.012, 11.589], [8.103, 10.148, 12.27], [4.919, 5.808, 10.493], [6.756, 10.362, 6.675], [8.835, 9.25, 5.406], [5.957, 6.84, 12.847], [6.004, 0.888, 11.447], [10.26, 2.956, 9.048], [2.582, 0.539, 6.84], [6.294, 7.138, 6.897], [3.444, 7.253, 12.067], [7.734, 7.048, 6.216], [5.005, 3.818, 15.254], [10.357, 4.783, 12.683], [9.802, 5.239, 11.224], [8.677, 4.184, 10.59], [1.207, 8.421, 12.93], [2.722, 9.431, 10.865], [10.331, 5.324, 7.829], [5.714, 3.39, 10.93], [0.644, 5.102, 10.276], [8.745, 2.865, 9.616], [6.49, 2.625, 13.384], [3.7, 4.014, 6.149], [6.067, 8.805, 9.344], [4.963, 7.153, 15.905], [1.637, 7.295, 24.086], [5.135, 0.612, 25.614], [10.387, 0.925, 23.788], [5.134, 3.419, 25.552], [5.344, 1.996, 21.947], [8.638, 2.045, 24.081], [0.919, 3.419, 18.326], [4.188, 9.394, 17.681], [1.635, 0.612, 25.609], [1.604, 1.163, 20.487], [7.766, 4.249, 18.032], [5.138, 8.672, 25.56], [5.138, 7.296, 24.091], [6.852, 6.998, 19.735], [1.481, 2.355, 21.996], [3.388, 9.96, 25.186], [1.62, 7.681, 21.847], [10.389, 9.962, 25.184], [3.089, 7.635, 19.514], [3.386, 0.926, 23.794], [8.637, 5.859, 25.611], [5.132, 5.858, 25.614], [6.891, 8.704, 23.609], [1.273, 6.577, 18.97], [10.387, 6.178, 23.792], [4.129, 3.778, 18.827], [5.101, 7.341, 21.978], [1.635, 5.858, 25.607], [3.386, 6.179, 23.791], [1.633, 3.419, 25.547], [6.886, 6.18, 23.799], [2.077, 9.857, 15.962], [3.38, 3.448, 23.597], [10.384, 4.708, 25.176], [7.087, 1.974, 19.969], [10.386, 8.699, 23.606], [8.601, 2.163, 21.971], [8.883, 0.976, 20.379], [3.383, 4.709, 25.178], [5.136, 2.044, 24.085], [1.614, 7.466, 17.129], [0.379, 3.605, 14.994], [6.888, 9.962, 25.19], [2.997, 10.245, 20.695], [1.636, 2.044, 24.078], [6.775, 3.392, 21.456], [1.64, 8.67, 25.555], [8.635, 3.42, 25.55], [10.382, 3.45, 23.593], [7.307, 2.321, 17.852], [6.848, 8.227, 21.35], [2.203, 9.388, 17.918], [8.395, 4.576, 20.818], [6.885, 3.453, 23.599], [6.887, 0.93, 23.8], [8.638, 8.671, 25.563], [10.445, 5.175, 17.972], [5.427, 4.244, 20.251], [6.885, 4.709, 25.183], [8.409, 5.818, 19.165], [3.493, 8.426, 21.377], [1.691, 4.728, 19.805], [8.642, 0.613, 25.611], [10.282, 8.442, 21.323], [3.102, 2.304, 19.709], [1.405, 0.749, 18.261], [0.054, 10.465, 21.13], [4.103, 5.578, 17.966], [3.395, 8.702, 23.604], [8.361, 0.654, 18.325], [8.638, 7.298, 24.092], [5.064, 7.435, 18.297], [2.54, 3.575, 17.23], [9.088, 9.081, 18.05], [0.187, 0.191, 11.52], [0.003, 4.014, 21.503], [10.114, 6.064, 14.959], [4.395, 9.245, 15.383], [8.403, 7.106, 17.507], [9.015, 8.386, 14.003], [10.098, 6.597, 20.139], [7.06, 7.121, 14.6], [9.232, 6.716, 11.236], [7.351, 2.418, 15.79], [9.95, 2.609, 17.192], [8.367, 9.442, 20.395], [10.402, 2.401, 19.89], [8.216, 10.397, 14.489], [8.644, 7.48, 22.029], [0.682, 1.225, 16.029], [9.733, 8.635, 11.906], [9.826, 9.882, 16.15], [0.538, 8.658, 19.181], [4.928, 0.962, 20.131], [3.55, 9.491, 13.457], [5.42, 9.355, 20.467], [5.33, 2.304, 18.099], [3.578, 5.27, 15.803], [9.174, 4.471, 16.172], [6.554, 9.315, 15.184], [0.528, 8.084, 15.082]]}, "structure_after_r2SCAN": {"cell_angstrom": [10.5, 10.5, 31.0], "elements": "O O O O O Si O Si O O O O Si O Si O Si O Si O O O O Si O Si Si Si O Si O O O Si O Si Si O Si Si O O Si O O Si O Si O O O O O O O Si Si O O O O Si O O O O O O Si O O Si O Hf O O O O Hf Hf O O Hf O O Hf O O Hf O Hf O O O O O Hf O Hf O O O O O O O Hf O O O Hf Hf Hf O O Hf O Hf Hf O O O Hf Hf Hf O O O O O O Hf Hf Hf O O Hf O O O O O O Hf Ho O Ho O Ho O Ho O O O Ho O O O O O Ho O Ho Ho O O Ho O O O Ho Ho O Ho", "tags": "000101110101011001100000000101101110000000101101110011000101111110111101122221211211221121212222121122221221211221121212221111222112111211111212111111111111111111111111111111", "positions_angstrom": [[1.98, 3.914, 8.146], [7.871, 2.614, 8.264], [5.545, 5.747, 6.768], [5.452, 8.303, 10.723], [4.013, 0.08, 6.187], [0.22, 1.262, 12.643], [3.016, 3.851, 10.693], [-0.014, 5.044, 14.079], [9.98, 6.447, 5.386], [1.203, 2.533, 12.522], [4.756, 4.007, 8.535], [3.727, 1.964, 12.291], [0.583, 4.335, 8.875], [7.33, 9.794, 9.743], [2.66, 8.757, 12.343], [0.914, 9.46, 9.125], [7.845, 2.907, 6.649], [1.386, 5.831, 14.369], [2.062, 10.51, 9.755], [8.814, 4.104, 6.127], [8.344, 1.584, 5.813], [6.611, 7.559, 8.445], [1.002, 4.284, 5.732], [5.262, 9.753, 6.804], [1.362, 9.98, 6.611], [8.335, 0.04, 6.335], [10.143, 5.045, 6.226], [2.475, 2.514, 11.43], [5.351, 8.254, 6.18], [5.997, 3.242, 14.767], [1.878, 1.488, 10.39], [2.798, 0.661, 8.439], [6.92, 4.58, 14.81], [7.386, 0.396, 10.945], [10.059, 0.904, 14.034], [9.176, 7.733, 6.024], [5.084, 4.227, 6.966], [10.095, 8.07, 7.321], [2.203, 3.553, 6.558], [0.196, 9.522, 7.676], [6.27, 3.27, 6.398], [4.989, 9.603, 8.391], [5.302, 2.168, 11.971], [9.394, 0.018, 7.591], [8.337, 1.673, 10.596], [4.504, 4.297, 10.112], [2.123, 1.965, 6.253], [4.944, 7.02, 11.596], [7.973, 10.192, 12.266], [4.799, 5.817, 10.499], [6.756, 10.362, 6.675], [8.835, 9.25, 5.406], [5.922, 6.767, 12.841], [5.869, 0.842, 11.264], [10.26, 2.956, 9.048], [2.582, 0.539, 6.84], [6.294, 7.138, 6.897], [3.416, 7.337, 12.07], [7.734, 7.048, 6.216], [4.505, 3.573, 15.236], [9.939, 5.026, 12.568], [9.639, 5.387, 11.014], [8.558, 4.292, 10.41], [1.108, 8.429, 12.831], [2.707, 9.592, 10.913], [10.331, 5.324, 7.829], [5.545, 3.371, 10.934], [0.594, 5.095, 10.282], [8.729, 2.889, 9.596], [6.091, 2.452, 13.339], [3.7, 4.014, 6.149], [6.074, 8.804, 9.343], [4.343, 6.89, 15.852], [1.075, 6.812, 23.914], [4.572, 0.129, 25.442], [9.824, 0.442, 23.615], [4.572, 2.936, 25.38], [4.817, 1.518, 21.758], [8.076, 1.562, 23.909], [0.384, 3.136, 18.206], [3.909, 9.056, 17.667], [1.072, 0.129, 25.437], [1.13, 0.739, 20.277], [7.322, 3.732, 17.886], [4.576, 8.189, 25.388], [4.576, 6.813, 23.918], [6.257, 6.497, 19.67], [0.937, 1.874, 21.82], [2.826, 9.478, 25.013], [1.062, 7.213, 21.593], [9.826, 9.48, 25.011], [2.64, 7.219, 19.32], [2.824, 0.444, 23.622], [8.075, 5.377, 25.439], [4.57, 5.376, 25.441], [6.329, 8.221, 23.436], [0.691, 6.238, 18.888], [9.824, 5.696, 23.62], [3.743, 3.243, 18.467], [4.543, 6.864, 21.817], [1.073, 5.376, 25.435], [2.824, 5.696, 23.619], [1.071, 2.936, 25.374], [6.324, 5.697, 23.626], [1.809, 9.354, 15.907], [2.818, 2.966, 23.424], [9.822, 4.225, 25.004], [6.59, 1.456, 19.784], [9.824, 8.216, 23.433], [8.1, 1.722, 21.777], [8.4, 0.493, 20.193], [2.821, 4.226, 25.006], [4.573, 1.562, 23.912], [1.189, 7.016, 17.06], [-0.091, 3.608, 14.76], [6.326, 9.479, 25.018], [2.502, 9.8, 20.456], [1.073, 1.561, 23.906], [6.257, 2.89, 21.265], [1.078, 8.187, 25.383], [8.073, 2.938, 25.378], [9.82, 2.967, 23.421], [6.87, 1.824, 17.692], [6.301, 7.761, 21.238], [1.908, 8.883, 17.891], [7.859, 4.148, 20.632], [6.323, 2.97, 23.426], [6.325, 0.447, 23.628], [8.076, 8.188, 25.391], [9.875, 4.849, 17.782], [4.973, 3.655, 19.964], [6.323, 4.227, 25.01], [7.794, 5.382, 18.986], [2.978, 7.985, 21.205], [0.849, 4.398, 19.818], [8.079, 0.13, 25.439], [9.723, 8.052, 21.171], [2.604, 1.964, 19.515], [1.064, 0.233, 18.148], [-0.432, 10.047, 20.974], [3.77, 5.128, 17.803], [2.833, 8.22, 23.432], [7.998, 0.188, 18.132], [8.076, 6.815, 23.919], [4.707, 6.994, 18.094], [2.021, 3.294, 17.128], [8.627, 8.571, 17.912], [0.058, 0.209, 11.526], [-0.608, 3.433, 21.347], [9.378, 5.962, 14.953], [4.25, 8.98, 15.388], [7.526, 6.758, 17.338], [8.909, 8.255, 13.799], [9.337, 6.458, 19.75], [7.16, 6.84, 14.568], [9.176, 6.891, 10.828], [6.892, 2.128, 15.674], [9.625, 2.208, 16.951], [7.863, 8.985, 20.218], [9.898, 1.918, 19.658], [8.034, 10.115, 14.457], [8.107, 7.035, 21.878], [0.42, 0.652, 16.094], [9.637, 8.695, 11.794], [9.535, 9.457, 16.106], [0.13, 8.309, 19.041], [4.428, 0.513, 19.927], [3.43, 9.522, 13.517], [4.917, 8.972, 20.456], [4.884, 1.69, 17.835], [3.058, 5.093, 15.733], [8.704, 4.03, 16.014], [6.457, 8.928, 15.228], [0.386, 7.824, 14.929]]}, "notes_on_the_results": {"known_limit": "Where our DFT code holds a lanthanide's 4f shell in the core, it uses pslibrary's PAW files with an added f projector. That projector was set by agreement with VASP, so a repeat in VASP isn't wholly independent. "}, "run_times": ["melt and quench of 2 cells with the learned potential PET-MAD, 64 runs (174 atoms): 2,765 to 5,926 s each on 4 vCPUs (AMD EPYC, Intel Xeon).", "r²SCAN relaxation in our DFT code, 128 runs (174 atoms): 174 to 1,104 s each on 16 vCPUs (AMD EPYC, Intel Xeon).", "HSE06 single point in our DFT code, 4 runs (174 atoms): 585 to 1,023 s each on 16 vCPUs (AMD EPYC, Intel Xeon)."]}